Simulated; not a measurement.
{"formula": "MnC2O4·3H2O", "space_group": "Pcca", "property": "altermagnetism and spin splitting", "method": {"name": "r²SCAN+U+rVV10 (U = 1.7 eV on Mn)", "program": "dft", "known_error": "Its classing of a given order agreed with a second analysis for all 137 antiferromagnets in our tests, so it is as sure as the calculated order and structure."}, "notes": ["These values belong to the calculated collinear order, which may well not be the real one, and another order would have others.", "The remaining notes are on the crystal's structure and ground state.", "In our tests on oxides of divalent Mn or Ni, the gap in r²SCAN with a U was mostly too narrow, by up to 1.8 eV.", "r²SCAN+U+rVV10 can choose the wrong magnetic order, or give one to a crystal that really has none."], "structure": {"cell": {"a": 9.604, "b": 6.476, "c": 10.286}, "sites": [["Mn", "4d", 0.25, 0, 0.1509], ["H", "8f", 0.0282, 0.416, 0.1806], ["H", "8f", 0.1206, 0.318, 0.7893], ["H", "8f", 0.2439, 0.2279, 0.8779], ["C", "8f", 0.0181, 0.1082, 0.4732], ["O", "4c", 0, 0.512, 0.25], ["O", "8f", 0.0688, 0.1876, 0.1031], ["O", "8f", 0.1305, 0.1881, 0.5095], ["O", "8f", 0.1805, 0.1962, 0.8066]], "relaxed_in": "r²SCAN+U+rVV10 (U = 1.7 eV on Mn)", "starting_structure": "a measured one from the Crystallography Open Database"}, "values": {"is_altermagnet": false, "largest_spin_moment_within_a_sphere_μB": 4.26, "best_other_order_less_best_altermagnet_meV_per_magnetic_atom": -5.0}, "ground_state": {"method": "r²SCAN+U+rVV10", "program": "dft", "energy_above_hull_meV_per_atom": 43, "magnetic_order": "antiferromagnetic"}, "notes_on_the_results": {"notes": ["In the calculated order, spins are parallel out to 5.14 Å, and opposed in all of the Mn–Mn pairs at 5.22 Å and in all at 5.72 Å. The real crystal's pattern can be another.", "It isn't an altermagnet, since an inversion takes one spin's atoms to the other's, which makes the two spins' bands the same at every k-point. Of the orders that were searched, the best altermagnet lies 5 meV per Mn higher. That compares the best order of each sort on the structure and k-points of the search's rougher runs, and so leaves out what each gains by relaxing.", "The remaining notes are on the crystal's structure and ground state.", "Its volume ends 6% smaller than in the measured structure from which it began. The calculation leaves out thermal and zero-point expansion."]}}